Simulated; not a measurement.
{"step": "Al(CH3)3* → Al(CH3)2* + CH3*", "covered_by": "N(CH3)2*, 5 in the cell, or 4.5 a nm²", "face": "Mo(110)", "about": "Part of a network of reactions for the thermal atomic layer deposition of Mo on itself. The slab was cut from the crystal at rev-vdW-DF2's lattice (a = 3.149 Å), and is 6.7 Å thick, with its lowest 50% of atoms held. In rev-vdW-DF2's tests of this slab with Cl, CO and an adatom, a finer k-mesh than the energies' moved an energy of adsorption by up to 0.03 eV (1.5%), a wider cell (where the site was the same) by 0.02 eV (0.8%), and more held layers by 0.02 eV (0.9%), where the percentages are of those energies' mean size. ", "method": "Plane-wave PAW DFT in our DFT code. rev-vdW-DF2 made the structures and vibrations, from starts that learned potentials proposed, and r²SCAN+rVV10, optB88-vdW and RPBE are single points on those structures. optB88-vdW is close kin to rev-vdW-DF2, so their agreement shows little. RPBE has no dispersion, so it binds large fragments too weakly, to the slab and to each other. A star marks what is adsorbed. Energies are electronic, with no zero-point energy unless they say so. PET-MAD ran with D3 dispersion. The slab is Mo64, with its lowest 32 atoms held, in a cell of 1.12 nm² by 25 Å, with a dipole correction. Its k-mesh is 2×2 shifted for structures and 3×3 for energies, which are extrapolated from a Gaussian smearing of 0.2 eV. Each energy had a search for lower electronic states. rev-vdW-DF2's also tested for a magnet, and the other methods have spin only where it found one. In a bond or a structure the slab's atoms are marked (s) and the layer's (l), and z is from the slab's highest atom under the layer alone. Atoms count as bonded within 1.22 times the sum of their covalent radii plus 0.1 Å, and hollows of different stacking aren't told apart. Wavenumbers are with the slab held still, so by the reduced mass the stretch of a bond to one of its atoms is too low, by up to about half where that atom is much the lighter. The layer is held still too, so the stretch of a heavy atom's bond to one of its light atoms can be several times too low. The layer's copies are spectators, and whatever the equation names is added to them. Every structure has that same count, which stay whole on the slab but are arranged anew, and its energy is taken against the layer alone, as its own search arranged it, which needn't be the lowest way. What is added can squeeze the spectators into the rest of a small cell, which can cost more than on a wide face at this coverage. Only a metal atom that is added, bare or in a complex, may bond to spectators, and not if one of its ligands is their like. Any other bond to one counts as another species, and so as another step. Whether such a layer would form, or last at a process's temperature, isn't tested here. Each reactant and product is at its lowest found, in a cell of its own with the whole layer. But Al(CH3)3* was sought by landing the free molecule, so a lower form may lie behind a barrier. A path may pass through such a form, and the values still count from the given one.", "the_layer_alone_in_rev-vdW-DF2": {"copies_by_their_bonds": {"N to 2 Mo": 3, "H to 1 Mo; N to 2 Mo": 2}}, "search": "The learned potential PET-MAD began 18 scans and 40 guesses with the bonds half made, tried tops in 64 further arrangements of the spectators, and refined the lowest. DFT tried 1 of its lowest paths, and a lower one may exist. Moves between sites, of the spectators too, are taken to be faster than the step.", "known_errors": ["Against 15 barriers of small molecules on Ru, Rh, Ir and NiAl, derived from measurements (three are those of functionals that match molecular beams, one of them RPBE), the mean absolute error was 0.41 eV (46% of the mean size) in rev-vdW-DF2, 0.50 (55%) in r²SCAN+rVV10, 0.35 (39%) in optB88-vdW and 0.16 (18%) in RPBE. On average rev-vdW-DF2 put the 7 from the gas 0.56 eV (77%) too low, the 5 splittings on the surface 0.29 eV (31%) too low and the 3 recombinations 0.28 eV (22%) too high. In rev-vdW-DF2, 29 differences between them of over 0.2 eV (0.87 on average) were 58% off, and 86% had the right sign. So rev-vdW-DF2 missed our pass mark (0.2 eV and 25%, with differences under 50% off and 85% right in sign). RPBE met it. Trends between faces are barely tested. No measured case had a halogen, a precursor or a large ligand, or was on Mo or a silicide.", "In all 26 whole reactions that were checked against tabulated enthalpies (of metal halides, carbonyls and RuO₄), all four methods put the way from the gaseous precursor to the film too far uphill, by a mean 1.6 to 1.9 eV a molecule (47% to 57% of the mean size). Their spread doesn't show this error, and how it's shared among the steps is unknown.", "That check is of clean faces. Among spectators only two values were checked, water's binding among O on Ru and CO's barrier to burning among O on Rh (with 0.44 of a layer, against the measured 0.5), and the mean absolute error was 0.18 eV (20% of the mean size) in rev-vdW-DF2, 0.33 (37%) in r²SCAN+rVV10, 0.18 (21%) in optB88-vdW and 0.27 (30%) in RPBE. These are too few for a pass.", "A lower arrangement may exist. A fragment that is no step's reactant has seldom had such a start.", "Of 161 random states and tops on covered faces, a search twice as long from another seed found one lower by over 0.1 eV for 29 (18%), by 1.12 eV at most, and only a higher one for 25. It found one for 1 of the 2 that had none.", "In 14 random cases with no spin in the narrower cells, VASP's r²SCAN+rVV10 gave the saddles' heights over their two ends within 0.008 eV of this program's on average (1.0% of their mean size), and 0.04 eV at worst."], "outcome": "On the lowest proposed path DFT found no saddle, and its start relaxed straight to the products. The top is no stationary point: DFT relaxed it with its reacting coordinates held where PET-MAD's path was highest, and with springs on any other bond within the adsorbate that was about to part.", "top_above_the_reactants_eV": {"covered": {"r²SCAN+rVV10": 0.97, "optB88-vdW": 1.56, "RPBE": 3.03}}, "top_above_the_free_molecule_eV": {"covered": {"r²SCAN+rVV10": 0.46, "optB88-vdW": 0.95, "RPBE": 3.28, "signs": "agree"}}, "entrance": {"about": "A rough estimate of what it costs to get through the layer. PET-MAD pressed the molecule through the layer onto the slab and lifted it off in several ways, and DFT relaxed only the highest point of the lowest one or two, with the height of its centre held and springs that keep its bonds from stretching far, which can raise it. A point whose layer then moved by over 0.8 Å is passed over, so the easiest way in may be lower. It lay 2.2 Å from the slab. That is no saddle, it includes any rearranging of the layer, and the factor has no entropy. The layer moved by up to 0.4 Å in that relaxation, so a point further in may lie higher.", "above_the_free_molecule_eV": {"rev-vdW-DF2": 0.73, "r²SCAN+rVV10": 0.51, "optB88-vdW": 0.63, "RPBE": 2.62, "range": "2.11 eV, 188% of their mean size (0.22 eV without RPBE)", "signs": "agree"}, "°C": [200, 300, 400], "log10_Boltzmann_factor": {"rev-vdW-DF2": [-7.8, -6.4, -5.5], "r²SCAN+rVV10": [-5.5, -4.5, -3.8], "optB88-vdW": [-6.8, -5.6, -4.7], "RPBE": [-27.9, -23.1, -19.6], "range": [22.4, 18.6, 15.8], "range_without_RPBE": [2.3, 1.9, 1.7]}}, "rates": {"about": "By transition-state theory, at kT/h over the highest in free energy of the top and the two sides, with no tunnelling, diffusion or count of equivalent paths. Where two fragments meet, a constant is per site, and is to be multiplied by both coverages. The adsorbate's atoms vibrate harmonically on a rigid slab, with imaginary modes and those under 50 cm⁻¹ raised to that, which understates the entropy of what is loosely bound. They leave out the layer's own vibrations and the entropy of its arrangements. The products apart have no energy here, so no rise to them is counted.", "°C": [200, 300, 400], "forward": {"rev-vdW-DF2_zero_point_change_to_the_top_eV": 0.01, "rev-vdW-DF2_prefactor_over_the_top_at_300_°C_per_s": "1.2e+09", "log10_rate_constant_per_s": {"rev-vdW-DF2": [-3.7, -1.6, -0.1], "r²SCAN+rVV10": [-1.2, 0.5, 1.7], "optB88-vdW": [-7.5, -4.7, -2.7], "RPBE": [-23.2, -17.7, -13.8], "range": [22.0, 18.2, 15.5], "range_without_RPBE": [6.3, 5.2, 4.4]}}, "from_the_gas": {"about": "Of an ideal gas that is trapped at every collision, and then either leaves or takes this step, on 15 sites a nm². It assumes a free way to where the path begins, which may be a ready hole in the layer, so the real chance may be orders of magnitude lower, as by the entrance's factor.", "collisions_per_site_and_s_at_10_Pa": [9500.0, 8600.0, 8000.0], "log10_chance_per_collision_if_the_way_in_is_free": {"rev-vdW-DF2": [-16.0, -14.5, -13.4], "r²SCAN+rVV10": [-12.8, -11.8, -11.1], "optB88-vdW": [-18.1, -16.2, -14.9], "RPBE": [-42.8, -36.6, -32.2], "range": [30.0, 24.8, 21.1], "range_without_RPBE": [5.3, 4.4, 3.8]}}}, "in_rev-vdW-DF2": {"apart": {"Al(CH3)3*": "it lies clear of the slab", "CH3*": "C to 3 Mo"}, "along_the_path": {"top": {"eV_against_the_top_on_the_structures_mesh": 0.0, "parting_Al1–C2_Å": 2.41, "bonded": "Al to 3 Mo; C to 2 Mo (×2); H to 1 Mo (×2)"}, "after": {"eV_against_the_top_on_the_structures_mesh": -0.3, "parting_Al1–C2_Å": 2.97, "bonded": "Al to 3 Mo; C to 3 Mo; H to 1 Mo (×2); C to 1 Mo"}}, "at_the_top": {"bonds_to_the_slab_Å": {"Al1–Mo(s)": [2.53, 2.7, 2.79], "C2–Mo(s)": [2.29, 2.59], "H3–Mo(s)": [2.03], "C6–Mo(s)": [2.28, 2.46], "H7–Mo(s)": [2.1]}, "own_bonds_Å": {"Al1–C2": 2.41, "Al1–C10": 2.0}, "bader_charge_e": -0.44, "bader_charges_e": {"Al1": 1.4, "C2": -0.53, "C6": -0.49, "C10": -0.67}, "work_function_eV": {"the_layer_alone": 3.07, "with_it": 3.04}, "wavenumbers_cm-1": "62 115 143 149 182 201 229 253 278 281 353 356 376 412 515 600 603 632 656 686 725 1190 1191 1282 1321 1326 1401 1406 1425 1428 2581 2627 2858 2916 2924 2975 2979 3022 3030", "to_the_nearest_spectators_Å": ["H8–H(l) 1.88", "H3–N(l) 2.17", "H7–N(l) 2.28"], "structure_Å": "Al1 0.00 0.00 1.79; C2 -2.04 1.29 1.77; H3 -3.15 1.53 1.73; H4 -1.65 2.19 2.27; H5 -2.05 0.50 2.55; C6 0.25 -2.69 1.71; H7 -0.16 -3.75 1.71; H8 -0.52 -2.29 2.39; H9 1.20 -2.70 2.25; C10 -0.03 -0.07 3.79; H11 -0.78 -0.80 4.12; H12 0.91 -0.33 4.28; H13 -0.35 0.91 4.19; Mo(s) 1.68 0.94 -0.22; Mo(s) -1.07 0.98 -0.28; Mo(s) -0.11 -1.69 -0.31; Mo(s) -3.80 0.98 -0.11; Mo(s) 0.72 -4.23 -0.14; H(l) -2.02 -3.15 3.14; N(l) -5.14 0.68 1.70; N(l) 1.07 -5.67 1.56"}}, "notes": ["On the clean face's lowest proposed path DFT found no saddle, as it only falls towards the products, so there is no top to compare.", "Al(CH3)3* is bound differently on the clean face (Al to 3 Mo; C to 1 Mo (×3)), so the two faces' values are of unlike states.", "In RPBE the reactant lies above the free molecule at this structure, so barriers and rates from that state mean little there."], "doubts": ["Some of these results are doubtful; see the notes after them."], "notes_on_the_results": {"doubts": ["In rev-vdW-DF2 3 of 5 starts of Al(CH3)3* on the clean face didn't stay as they were. The lowest of those became Al(CH3)* + 2 CH3*, 1.31 eV below the given state, which may be short-lived."]}, "run_times": ["a search for a fragment's layers with the learned potential PET-MAD (136 atoms): 2,316 s on 16 vCPUs (AMD EPYC).", "anneals by molecular dynamics, and relaxations with a learned potential, and not DFT (109 atoms): 113 s on one shared H100.", "relaxations with a learned potential, and not DFT (109 atoms): 2 s on one shared H100.", "rev-vdW-DF2 relaxation of a slab in our DFT code, 5 runs (109 atoms): 74 to 359 s each on 16 vCPUs (AMD EPYC, Intel Xeon).", "rev-vdW-DF2 single point on a slab in our DFT code, with a search for lower electronic states, 3 runs (109 to 122 atoms): 50 to 368 s each on 16 vCPUs (AMD EPYC).", "a search for a fragment's poses with the learned potential PET-MAD (77 atoms): 574 s on 16 vCPUs (AMD EPYC).", "a search for a step's saddles with the learned potential PET-MAD, 2 runs (77 to 122 atoms): 784 to 2,103 s each on 16 vCPUs (AMD EPYC, Intel Xeon).", "a search for a fragment's poses among spectators with the learned potential PET-MAD (122 atoms): 1,854 s on 16 vCPUs (Intel Xeon).", "rev-vdW-DF2 search for a saddle and its ends in our DFT code, with the learned potential PET-MAD choosing the steps (122 atoms): 2,337 s on 16 vCPUs (Intel Xeon).", "r²SCAN+rVV10 single point on a slab in our DFT code, with a search for lower electronic states, 2 runs (109 to 122 atoms): 133 to 250 s each on 16 vCPUs (AMD EPYC).", "optB88-vdW single point on a slab in our DFT code, with a search for lower electronic states, 2 runs (109 to 122 atoms): 53 to 191 s each on 16 vCPUs (AMD EPYC, Intel Xeon).", "RPBE single point on a slab in our DFT code, with a search for lower electronic states, 2 runs (109 to 122 atoms): 45 to 46 s each on 16 vCPUs (AMD EPYC).", "rev-vdW-DF2 force constants of an adsorbate by finite differences in our DFT code, 3 runs (122 atoms): 517 to 1,718 s each on 16 vCPUs (AMD EPYC, Intel Xeon)."]}